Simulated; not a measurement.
{"property": "core-level binding energies and their shifts (XPS)", "surface": "hydroxylated monoclinic HfO₂(001), with 7.6 bridging OH per nm²", "species": "AcOH (acetic acid), after a reaction on the surface. It is split into C2H3O2 (bonded to the surface's Hf) and H (bonded to the surface's O). Within the adsorbate 1 O–H bond opened.", "structure_from": "r²SCAN+rVV10 in our DFT code relaxed it, after a search with a learned potential. That search was for the whole adsorbate and met this product on the way, so other products may lie lower, and the barrier to it wasn't calculated. In that functional it lies at -1.72 eV from the clean slab and the free adsorbate.", "series": ["Core levels of the products of the adsorption of AcOH on hydroxylated HfO₂, changing its form and face", "Core levels of the products of the adsorption of AcOH on monoclinic HfO₂(001), changing how the surface is ended"], "slab": "The slab was cut from the bulk crystal, with 4 trilayers, of which the lowest is held. Water was split on it, at places that were sought with the learned potential PET-MAD and ranked in r²SCAN+rVV10. Its back has the same ending, which is held too. Here its cell has 20 H, 74 O, 32 Hf and 2 C in all, on 1.06 nm², which makes 0.95 of the added species per nm².", "definition": "A binding energy is the energy that takes one electron out of that atom's core shell, with the other electrons relaxed and the nuclei held, as in the main line of an X-ray photoelectron spectrum (XPS). It counts from the clean face's vacuum level, with the substrate's own lines held where they are on the clean face, as spectra are aligned in practice. A measured spectrum counts from the sample's Fermi level, and so lies several eV lower, so it's the distances between the lines here, the substrate's included, that compare with one. A shift is this line less the other, so that a positive one is a higher binding energy. Its initial-state part is the change in the depth of the shell's Kohn–Sham level without a hole, and its final-state part is the rest, which is negative where the hole is better screened. Satellites, multiplets and vibrations are left out.", "method": "Plane-wave PAW DFT in VASP 6.6.1, in r²SCAN, HSE06 and PBEsol, all on that one structure, with a cutoff of 450 eV, real-space projectors, Gaussian smearing of 0.05 eV, the Γ point, and the Coulomb kernel cut off across the vacuum. The PAW files are H, O, Hf_sv_GW and C. Each energy is the difference of two self-consistent total energies, with and without the hole (ΔSCF). The hole is spherical and has no spin, and the rest of the core is frozen. The runs have no spin. The electron leaves the slab. Our own classical correction turns the thin slab, with a hole in every cell, into a thick solid with one hole. It treats the hole as a charge in a layered dielectric (after Komsa and Pasquarello, Phys. Rev. Lett. 110, 095505, 2013), whose permittivity is the slab's own answer to a field in r²SCAN. With a hole the bands' fillings are held, with few or no empty bands, so VASP's warnings of too few bands and of their order are expected. The energy is minimised until a step gains under 3 meV, or for at most 16 steps (twice, if those still gain over 30), in PBEsol from the ground state's orbitals, and then in each other functional from the last one's. That aims at the state which grows out of the ground state, though where the hole pulls an empty level down, electrons can drift into it. Charges are Bader's, from critic2, and count the hole's own. They're only a rough guide to a shift, since a hole makes its atom's basin swell, and the border between two atoms of one element moves easily. So a species' gain of Bader electrons overstates what the hole draws from the slab, most of all where its atom is bonded to the surface. A bond here is a distance within about 0.4 Å of the sum of two covalent radii.", "scale": "The calculation gives only differences, so each functional is made to match one measured line of each element, which no shift depends on: O 1s at 539.9 eV in H2O gas (as given by Ozaki et al., 2016); C 1s at 290.84 eV in CH4 gas (as given by Wang and Chong, 2025); Hf 4f7/2 at 14.2 eV from the Fermi level in hafnium (as given by the X-Ray Data Booklet), with HSE06 made to match r²SCAN on HfCl4 gas instead. ", "known_errors": "Our lab check was on OH, water and small molecules on oxides, half of them on TiO₂. r²SCAN missed 14 measured shifts between two lines of one element in one sample by 0.30 eV on average, or 11% of their mean size (HSE06 by 0.31 eV and PBEsol by 0.29 eV), and by 1.1 at most, and had the right sign in 14 of the 14 of 0.2 eV or more. It missed 4 distances between lines of unlike elements by 0.34 eV on average, or 0.16% (HSE06 by 0.26 eV and PBEsol by 0.53 eV), and by 0.5 at most. That met our own marks. It had no case like this one, with such a species on this sort of substrate, so these values' errors may be larger. A transition metal's own line in a compound is less sure: r²SCAN missed 6 measured shifts of Ti, Cr, Fe and Co between gases by 0.45 eV on average, or 18% (HSE06 by 0.30 eV). The scale of Hf is set in a metallic crystal, and carries over to other materials less well. On such scales r²SCAN's binding energies of gases were off from measurements by -0.1 to +0.1 eV for Sn, -1.2 to -0.3 eV for Ti, -1.1 to -0.3 eV for Cr, +0.3 to +0.4 eV for Fe and +0.2 to +0.9 eV for Co (at most 0.3%), and no other element was tested. A distance between such a line and another element's has that error too, and shifts between like compounds should be surer. On the molecules by which we chose the PAW files, r²SCAN's shifts differed on average from those of all-electron PySCF, whose whole core relaxes, by 0.03 eV for O (2%; 8 molecules; 0.05 eV in the final-state part alone), 0.05 eV for C (1%; 10 molecules; 0.03 eV in the final-state part alone) and 0.04 eV for Hf (2%; 3 molecules; 0.25 eV in the final-state part alone). In tests on a few insulators and semiconductors, a line moved by 0.03 eV on average and 0.16 at most with the holes twice as far apart, at the same coverage (21 holes, in PBEsol); by 0.03 eV on average and 0.10 at most with a thicker slab (9 holes, in PBEsol); by 0.01 eV on average and 0.08 at most with a finer k-mesh (15 holes, in PBEsol); by 0.03 eV on average and 0.13 at most with a cutoff of 600 eV and exact projectors (9 holes, in r²SCAN). Between our thin slabs of one compound, the distance of the substrate's own lines from each other varies by up to about 0.4 eV (0.7 in SrTiO₃). No shift of a surface species from a free molecule was checked against measurements, and such a one also has the error of the face's vacuum level. The lines are for this coverage, and include the field of the species in the other cells. In three PBEsol tests outside metals, a quarter of the coverage moved a line by 0.14 to 0.37 eV, or 14 to 27% of the species' change to the vacuum level. A line also depends on its structure: bonds 0.02 Å shorter moved one molecule's Hf 4f by 0.22 eV.", "substrate": {"about": "Its own lines are of a hole on one atom near the clean slab's middle, which is only 5 Å under its outermost atoms, moved by their initial-state shifts to the mean of that element's atoms there.", "binding_energy_eV": {"Hf 4f7/2": {"r²SCAN": 21.39, "HSE06": 21.39, "PBEsol": 21.0}, "O 1s": {"r²SCAN": 535.3, "HSE06": 535.31, "PBEsol": 535.4}}, "standard_deviation_of_those_atoms'_levels_in_r²SCAN_eV": {"Hf": 0.03, "O": 0.16}, "electronic_permittivity_in_the_slab's_middle_in_r²SCAN": 4.3, "change_of_the_vacuum_level_from_the_clean_face's_in_r²SCAN_eV": -0.14}, "lines": [{"line": "O 1s", "atom": "O1", "which_is": "O in C2H3O2, bonded to C, and to Hf of the surface", "atoms_like_it_with_itself": 1, "bond_lengths_ang": {"C": [1.28], "surface Hf": [2.16]}, "height_over_the_clean_face's_outermost_heavy_atom_ang": 0.9, "binding_energy_eV": {"r²SCAN": 536.77, "HSE06": 536.75, "PBEsol": 536.83}, "shifts": [{"from": "the substrate's own line", "eV": {"r²SCAN": 1.47, "HSE06": 1.44, "PBEsol": 1.42}, "initial-state_part_in_r²SCAN_eV": 0.36, "final-state_part_in_r²SCAN_eV": 1.11}, {"from": "free AcOH's O bonded to C", "eV": {"r²SCAN": -1.42, "HSE06": -1.45, "PBEsol": -1.43}, "initial-state_part_in_r²SCAN_eV": 0.38, "final-state_part_in_r²SCAN_eV": -1.8}], "in_r²SCAN": {"bader_charge_without_and_with_the_hole_e": [-1.27, -0.74], "species'_gain_of_bader_electrons_with_the_hole": 0.18, "correction_for_the_hole's_images_already_included_eV": 3.36}}, {"line": "C 1s", "atom": "C2", "which_is": "C in C2H3O2, bonded to 2 O and C", "atoms_like_it_with_itself": 1, "bond_lengths_ang": {"O": [1.25, 1.28], "C": [1.5]}, "height_over_the_clean_face's_outermost_heavy_atom_ang": 1.8, "doubt": "Its energy was slow to settle, probably as electrons drifted into a level that the hole pulls down. So every functional's value may include some or all of that transfer, and a measured line may be split, or lie higher. ", "binding_energy_eV": {"r²SCAN": 293.61, "HSE06": 293.88, "PBEsol": 293.47}, "shifts": [{"from": "free AcOH's C bonded to 2 O and C", "eV": {"r²SCAN": -1.65, "HSE06": -1.6, "PBEsol": -1.69}, "initial-state_part_in_r²SCAN_eV": 0.08, "final-state_part_in_r²SCAN_eV": -1.73}], "in_r²SCAN": {"bader_charge_without_and_with_the_hole_e": [1.64, 0.46], "species'_gain_of_bader_electrons_with_the_hole": 0.2, "correction_for_the_hole's_images_already_included_eV": 3.44}}, {"line": "O 1s", "atom": "O3", "which_is": "O in C2H3O2, bonded to C", "atoms_like_it_with_itself": 1, "bond_lengths_ang": {"C": [1.25]}, "hydrogen_bonds": ["accepted from O, 1.59 Å from the H", "accepted from O, 1.86 Å from the H"], "height_over_the_clean_face's_outermost_heavy_atom_ang": 2.0, "binding_energy_eV": {"r²SCAN": 536.7, "HSE06": 536.69, "PBEsol": 536.78}, "shifts": [{"from": "the substrate's own line", "eV": {"r²SCAN": 1.4, "HSE06": 1.38, "PBEsol": 1.37}, "initial-state_part_in_r²SCAN_eV": 0.16, "final-state_part_in_r²SCAN_eV": 1.24}, {"from": "free AcOH's O bonded to C", "eV": {"r²SCAN": -1.48, "HSE06": -1.51, "PBEsol": -1.48}, "initial-state_part_in_r²SCAN_eV": 0.19, "final-state_part_in_r²SCAN_eV": -1.67}], "in_r²SCAN": {"bader_charge_without_and_with_the_hole_e": [-1.24, -0.71], "species'_gain_of_bader_electrons_with_the_hole": 0.18, "correction_for_the_hole's_images_already_included_eV": 3.46}}, {"line": "C 1s", "atom": "C4", "which_is": "C in C2H3O2, bonded to 3 H and C", "atoms_like_it_with_itself": 1, "bond_lengths_ang": {"H": [1.09, 1.09, 1.09], "C": [1.5]}, "height_over_the_clean_face's_outermost_heavy_atom_ang": 2.7, "binding_energy_eV": {"r²SCAN": 290.17, "HSE06": 290.23, "PBEsol": 290.13}, "shifts": [{"from": "free AcOH's C bonded to 3 H and C", "eV": {"r²SCAN": -1.4, "HSE06": -1.38, "PBEsol": -1.43}, "initial-state_part_in_r²SCAN_eV": -0.21, "final-state_part_in_r²SCAN_eV": -1.19}], "in_r²SCAN": {"bader_charge_without_and_with_the_hole_e": [0.0, -1.11], "species'_gain_of_bader_electrons_with_the_hole": 0.12, "correction_for_the_hole's_images_already_included_eV": 3.65}}, {"line": "Hf 4f7/2", "atom": "Hf5", "which_is": "surface Hf bonded to 6 O, and to O of the species", "atoms_like_it_with_itself": 1, "bond_lengths_ang": {"O": [2.05, 2.13, 2.13, 2.13, 2.15, 2.25], "species O": [2.16]}, "height_over_the_clean_face's_outermost_heavy_atom_ang": -1.1, "binding_energy_eV": {"r²SCAN": 21.76, "HSE06": 21.79, "PBEsol": 21.35}, "shifts": [{"from": "the substrate's own line", "eV": {"r²SCAN": 0.37, "HSE06": 0.4, "PBEsol": 0.35}, "initial-state_part_in_r²SCAN_eV": 0.16, "final-state_part_in_r²SCAN_eV": 0.21}], "in_r²SCAN": {"bader_charge_without_and_with_the_hole_e": [2.69, 2.83], "correction_for_the_hole's_images_already_included_eV": 3.02}}, {"line": "O 1s", "atom": "O6", "which_is": "surface O bonded to H and 2 Hf", "atoms_like_it_with_itself": 1, "bond_lengths_ang": {"H": [1.01], "Hf": [2.12, 2.13]}, "hydrogen_bonds": ["accepted from O, 1.81 Å from the H", "donated to O, 1.59 Å from the H"], "height_over_the_clean_face's_outermost_heavy_atom_ang": -0.2, "binding_energy_eV": {"r²SCAN": 536.43, "HSE06": 536.45, "PBEsol": 536.46}, "shifts": [{"from": "the substrate's own line", "eV": {"r²SCAN": 1.13, "HSE06": 1.14, "PBEsol": 1.05}, "initial-state_part_in_r²SCAN_eV": 0.36, "final-state_part_in_r²SCAN_eV": 0.77}], "in_r²SCAN": {"bader_charge_without_and_with_the_hole_e": [-1.34, -0.83], "correction_for_the_hole's_images_already_included_eV": 3.1}}], "agreement_of_the_functionals": {"shifts_whose_sign_they_agree_on": 8, "shifts_whose_sign_they_disagree_on": 0, "their_mean_span": "0.05 eV, or 4% of the shifts' mean size"}, "clean_face's_top_atoms'_binding_energies_in_r²SCAN_eV": ["O bonded to H and 2 Hf, 0.0 Å deep: 536.45", "Hf bonded to 6 O, 1.2 Å deep: 21.38", "Hf bonded to 7 O, 1.5 Å deep: 21.54", "O bonded to 2 Hf, 0.3 Å deep: 534.67", "O bonded to 3 Hf, 1.7 Å deep: 535.20", "O bonded to 4 Hf, 2.8 Å deep: 535.68", "O bonded to H and 2 Hf, 0.7 Å deep: 536.60"], "structure": {"about": "In Å, with z along the outward normal. The atoms with lines are numbered, and the rest of the species and the slab's nearest atoms follow.", "cell_ang": [[10.179, 0.0, 0.0], [0.0, 10.368, 0.0], [0.0, 0.0, 25.0]], "atoms": ["O1 0.00 0.00 0.00", "C2 -0.29 0.78 0.97", "O3 -1.44 1.25 1.15", "C4 0.83 1.15 1.89", "Hf5 -0.82 -0.56 -1.91", "O6 -2.50 0.44 -1.05", "H 1.45 0.27 2.09", "H 0.46 1.59 2.81", "H 1.47 1.87 1.36", "H -2.23 0.70 -0.11", "H -3.58 -1.02 -1.08", "H -1.59 2.65 -0.08", "O 0.38 0.95 -2.61", "H 1.44 -1.21 -0.95", "Hf -3.00 2.01 -2.39", "O -1.40 -2.02 -3.35", "O 0.97 -1.68 -1.67", "O -1.76 -2.15 -0.82", "O -1.93 0.48 -3.57", "O -1.66 2.93 -1.00", "O -4.18 -1.63 -1.54", "O -4.73 0.95 -2.62", "H -1.30 -2.75 -0.23", "H 3.95 2.38 -0.42", "O 3.40 3.06 -0.84", "O 2.92 0.53 -1.12", "O 0.97 3.60 -1.49", "H 1.60 4.23 -1.08", "Hf -2.92 -3.24 -2.30", "Hf -0.33 1.58 -4.56", "Hf -2.54 -1.04 -4.98"]}, "run_times": ["the ground state of a slab in VASP, in PBEsol and then r²SCAN and then HSE06, with its answer to a field (128 atoms): 1,988 s on 16 vCPUs (AMD EPYC).", "a core hole of a slab in VASP, in PBEsol and then r²SCAN and then HSE06, 6 runs (128 atoms): 1,223 to 1,983 s each on 16 vCPUs (AMD EPYC, Intel Xeon)."]}